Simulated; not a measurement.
{"formula": "BaIn2Se4", "space_group": "Cccm", "property": "Bader charges", "method": {"name": "r²SCAN+rVV10, with Bader's analysis of the density", "program": "our DFT code", "known_error": "In our tests on over 100 crystals, our DFT code's and VASP's mean charges of an element differed by 0.01 e in the median, and by about 0.3 e at most, in perchlorates, where our DFT code's match a calculation with all the electrons."}, "notes": ["A Bader charge is not an oxidation state: in a salt it's usually smaller, and in an alloy it also counts how the atoms share the space.", "Our own script averages the atoms' charges, and gives any maximum of the density on a bond between two like atoms of a non-metal or metalloid to those atoms.", "The remaining notes are on the crystal's structure and ground state.", "The gap in r²SCAN+rVV10 is typically 20 to 30% too narrow, by our tests."], "caution": "The crystal's structure or ground state is in some doubt; see the notes after the results.", "structure": {"cell": {"a": 6.778, "b": 11.29, "c": 11.413}, "sites": [["Ba", "4a", 0, 0, 0.25], ["In", "8l", 0.0021, 0.2672, 0], ["Se", "8k", 0.25, 0.25, 0.1742], ["Se", "8l", 0.2275, 0.9239, 0]], "relaxed_in": "r²SCAN+rVV10", "starting_structure": "a calculated one from the Open Quantum Materials Database"}, "values": {"mean_charges_e": {"Ba": 1.5, "In": 1.13, "Se": -0.94}, "mean_basin_volumes_Å3": {"Ba": 27.7, "In": 19.8, "Se": 36.5}}, "ground_state": {"method": "r²SCAN+rVV10", "program": "our DFT code", "energy_above_hull_meV_per_atom": 7, "magnetic_order": "none"}, "notes_on_the_results": {"notes": ["The basins leave out 2% of the cell, where the density is under 0.001 electrons per bohr³.", "The remaining notes are on the crystal's structure and ground state.", "The crystal lies 7 meV per atom above another structure of this formula, one from the Materials Project in space group Fddd."]}, "run_times": {"this_property": ["Our DFT code, r²SCAN+rVV10 single point with Bader charges (14 atoms, 108 k-points): 15 s on 16 vCPUs (AMD EPYC)."]}}